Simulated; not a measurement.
{"formula": "Ca3GeO", "space_group": "Pm-3m", "property": "point defect", "of": {"defect": "N on Ge's site"}, "method": {"name": "HSE06 supercell at one k-point, with the atoms held where r²SCAN left them after a search in PBEsol, and corrected for its size", "program": "VASP 6.6.1, with our DFT code for the band gap and the permittivities, our DFT code for the step to the valence-band top, and pydefect 0.10.1 for the correction", "known_error": "Twenty donors' levels were 0.13 eV from measured ones on average, but the eight deeper than 0.1 eV were 0.3 off and the worst 1.2. Any check of this hybrid's levels against measurement, here or in the notes, used r²SCAN's step from the supercell's highest filled level to the valence-band top. None was repeated with the hybrid's own step, which is used here. That step is calculated in our DFT code, and is taken to be the same in VASP."}, "notes": ["Charges from +1 to −1 were calculated, in a supercell of 50 atoms whose images lie 10.5 Å apart. There, at one mean-value k-point, away from Γ, VASP relaxed eight defect structures with PBEsol, and then, with r²SCAN, the best at each charge that the defect held. A relaxation stops, often at its first step in the second functional, once it is predicted to gain under 4 meV more in the first or 8 meV in the second, and that gain is counted. One that runs out of steps may have up to 50 meV left. The size correction (after Kumagai and Oba) uses a static permittivity of 31, from our DFT code's perturbation theory with r²SCAN. That functional gives this crystal a direct gap of only 0.24 eV, so the permittivity is a rough one, from a coarse k-mesh that avoids the points of high symmetry.", "Only the nearest neighbours are listed, so longer bonds may be left out.", "The remaining notes are on the crystal's structure and ground state.", "A measured crystal that otherwise matches it is reported with a distortion to a lower symmetry, which the calculated one lacks."], "caution": "Some of these results are doubtful; see the notes after them.", "structure": {"cell": {"a": 4.705}, "sites": [["Ca", "3c", 0, 0.5, 0.5], ["Ge", "1a", 0, 0, 0], ["O", "1b", 0.5, 0.5, 0.5]], "relaxed_in": "r²SCAN", "starting_structure": "a calculated one from the Materials Project"}, "values": {"host_band_gap_eV": 0.49, "stable_charges": [1, 0], "transition_levels": [{"charges": "+1/0", "above_valence_band_eV": 0.37, "below_conduction_band_eV": 0.12}]}, "ground_state": {"method": "r²SCAN", "program": "our DFT code", "energy_above_hull_meV_per_atom": 0, "magnetic_order": "none"}, "notes_on_the_results": {"notes": ["VASP then ran HSE06 on three of the defect's structures and on the perfect cell, with the atoms held. Those are the states that were stable in r²SCAN or might become so, and the hybrid hasn't tested any other charge. The valence-band top is the perfect cell's highest level, moved by HSE06's own step from its k-point to the true top, and the gap of 0.5 eV is HSE06's by our DFT code. The step from the perfect cell's highest filled level to the valence-band top is 0.68 eV, by two HSE06 runs in our DFT code on r²SCAN's structures: the perfect supercell at its one k-point, and the crystal's own cell on a k-mesh. Having only one k-point shifts that level, usually downwards through the exact exchange, and counting the step from it cancels that error.", "As the Fermi level rises through the gap, the defect's charge goes from +1 to 0. (+1/0) lies 0.37 eV above the valence-band top and 0.12 eV below the conduction-band bottom. No negative state was found to be stable in the gap (though the crossing (0/−1) lies only 0.29 eV inside the conduction band).", "Counting from the valence-band top, the study from r²SCAN's energies, in the same gap, has (+1/0) at 0.30 eV.", "At a charge of +1, it has 5 Ca at 2.41 to 2.55 Å, where Ge had 12 Ca at 3.33 Å, and lies 1.1 Å off the site. At a charge of 0, with one unpaired electron and 42% of the atoms' spin on one N, it has 5 Ca at 2.32 to 2.50 Å, where Ge had 12 Ca at 3.33 Å, and lies 1.3 Å off the site.", "Another form of this crystal is 2 meV per atom lower, so this one may be unstable to a distortion that this supercell can't hold.", "The remaining notes are on the crystal's structure and ground state.", "In r²SCAN, a gap as narrow as this crystal's is often half the real one, or less."]}, "run_times": {"this_property": ["Our DFT code, r²SCAN single point (5 atoms, 5×5×5 k-mesh): 4 s on 4 vCPUs (AMD EPYC).", "Our DFT code, HSE06 single point (5 atoms, 128 k-points): 9 s on 16 vCPUs (AMD EPYC).", "Our DFT code, HSE06 single point with band energies (5 atoms, 128 k-points, bands at 2 k-points): 20 s on 16 vCPUs (AMD EPYC).", "Our DFT code, r²SCAN single point with band energies (5 atoms, 256 k-points, bands at 4 k-points): 6 s on 4 vCPUs (AMD EPYC).", "Our DFT code, r²SCAN DFPT permittivity and Born charges with their ground state (5 atoms, 5×5×5 k-mesh): 36 s on 4 vCPUs (AMD EPYC).", "Our DFT code, r²SCAN DFPT Γ-point phonons with their ground state (5 atoms, 5×5×5 k-mesh): 2.2 min on 4 vCPUs (AMD EPYC).", "pydefect, finite-size charge corrections, 9 runs: 2 s each on 4 vCPUs (AMD EPYC), summing to 18 s.", "Our DFT code, HSE06 single point of the perfect supercell for the step to the valence-band top (50 atoms, 1 k-point): 27 s on 16 vCPUs (Intel Xeon).", "Our DFT code, HSE06 single point with band edges for the step to the valence-band top (5 atoms, 216 k-points): 9 s on 16 vCPUs (Intel Xeon).", "Its runs, timed or not, include those on the perfect crystal, and the semilocal search for the defect's structures."]}}